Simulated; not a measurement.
{"formula": "Na2ScInSi4O12", "space_group": "C2", "property": "refractive index and optical absorption", "method": {"name": "r²SCAN by independent particles, moved to HSE06's gap, without excitons, local fields, phonons or spin–orbit coupling", "program": "dft", "known_error": "In our tests on 54 crystals with direct gaps over 1.2 eV, it missed the refractive index measured below the gap by 3% on average, while Abbe numbers were about a quarter too high, and absorption near the edge was often only half the measured."}, "notes": ["The onsets share the error of HSE06's gap. In our tests on 19 crystals other than halides to which it gave over 6 eV, HSE06 missed the measured gap, mostly an edge of absorption, by 0.65 eV on average, and was usually too narrow.", "The remaining notes are on the crystal's structure and ground state.", "The gap in r²SCAN is typically 20 to 30% too narrow, by our tests."], "values": {"refractive_index_at_long_wavelengths": 1.67, "electronic_permittivity": 2.78, "refractive_index_at_589_nm": 1.68, "refractive_index_at_589_nm_by_polarisation": {"along c": 1.67, "along b": 1.68, "perpendicular to the bc plane": 1.69}, "birefringence_at_long_wavelengths": 0.015, "birefringence_at_589_nm": 0.016, "abbe_number": 63, "onset_of_direct_absorption_at_1_per_μm_eV": 6.57, "onset_above_band_gap_eV": 0.25, "onset_of_direct_absorption_at_10_per_μm_eV": 7.22, "direct_absorption_at_589_nm_per_μm": 0, "efficiency_of_an_ideal_solar_cell_0.5_μm_thick_by_direct_absorption_percent": 0.0}, "structure": {"cell": {"a": 9.902, "b": 9.09, "c": 5.367, "beta": 107.36}, "sites": [["Na", "2a", 0, 0, 0], ["Na", "2b", 0, 0.3958, 0.5], ["Sc", "2a", 0, 0.5921, 0], ["In", "2b", 0, 0.8019, 0.5], ["Si", "4c", 0.2086, 0.1119, 0.5027], ["Si", "4c", 0.2081, 0.2856, 0.0015], ["O", "4c", 0.119, 0.6176, 0.3952], ["O", "4c", 0.12, 0.7777, 0.9053], ["O", "4c", 0.1386, 0.4453, 0.9386], ["O", "4c", 0.1442, 0.9516, 0.4319], ["O", "4c", 0.149, 0.1897, 0.7276], ["O", "4c", 0.1514, 0.2083, 0.2297]], "relaxed_in": "r²SCAN", "starting_structure": "a calculated one from the Materials Project"}, "ground_state": {"method": "r²SCAN", "program": "dft", "energy_above_hull_meV_per_atom": 2, "magnetic_order": "none"}, "notes_on_the_results": {"notes": ["Every transition is moved up by 1.10 eV, which makes the least direct gap 6.35 eV, as in HSE06. The band gap in HSE06 is 6.33 eV, and without phonons nothing is absorbed between the two.", "The transition across r²SCAN's least direct gap, at Γ, is weak: its Kane energy 2|p|²/m is 0.89 eV, as a mean over polarisations. The first transition at that point whose mean Kane energy is 1 eV or more lies 1.00 eV higher.", "Some polarisation reaches 1 per μm at 6.38 eV, and at 6.93 eV all of them do, a spread of 0.55 eV. The first polarisation lies at 13° from c and the last along b, 90° apart.", "Up to 13 eV, the mean ε₂, smoothed by 0.1 eV, has peaks of 2.0 at 7.8 eV and 3.0 at 11.9 eV."]}, "run_times": {"this_property": ["HSE06 single point with band energies (20 atoms, 24 k-points, bands at 4 k-points): 22 s on 16 vCPUs (AMD EPYC).", "r²SCAN single point with independent-particle optics (20 atoms, 75 k-points, 124 bands, k·p interpolation between the k-points): 1.9 min on 4 vCPUs (Intel Xeon).", "r²SCAN single point with independent-particle optics (20 atoms, 75 k-points, 1 k-point for the optics, 40 empty bands): 52 s on 4 vCPUs (Intel Xeon).", "Together these used 17 vCPU-minutes."]}}